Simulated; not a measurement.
{"formula": "Cu2Au2In", "space_group": "C2/m", "property": "electric field gradients and quadrupole couplings", "method": {"name": "r²SCAN", "program": "dft", "known_error": "These runs use's own PAW data, which differ from the ground state's."}, "notes": ["The gradients are for atoms at rest. Vzz is the tensor's principal value of largest size. A coupling is the size of eQVzz/h, for the isotope's tabulated quadrupole moment Q (Stone, IAEA, INDC(NDS)-0833, 2021).", "Spin–orbit coupling is left out, which can move the gradients at and beside Au and In. In our tests it moved some heavy elements' by next to nothing, and Bi's in Bi₂Se₃ by over half."], "caution": "Some of these results are doubtful; see the notes after them.", "structure": {"cell": {"a": 9.003, "b": 3.996, "c": 6.239, "beta": 134.88}, "sites": [["Cu", "4i", 0.4012, 0, 0.2123], ["Au", "4i", 0.2018, 0, 0.6188], ["In", "2a", 0, 0, 0]], "relaxed_in": "r²SCAN", "starting_structure": "a calculated one from the Alexandria database"}, "values": {"sites": {"Cu": {"Vzz_1e21_V_per_m2": 1.56, "asymmetry": 0.58, "isotope": "63Cu", "quadrupole_coupling_size_MHz": 8.28, "highest_NQR_line_MHz": 4.36}, "Au": {"Vzz_1e21_V_per_m2": -5.15, "asymmetry": 0.41, "Vzz_axis": "along a", "isotope": "197Au", "quadrupole_coupling_size_MHz": 68.1, "highest_NQR_line_MHz": 35.0}, "In": {"Vzz_1e21_V_per_m2": 4.76, "asymmetry": 0.34, "isotope": "115In", "quadrupole_coupling_size_MHz": 88.8, "highest_NQR_line_MHz": 14.7}}}, "ground_state": {"method": "r²SCAN", "program": "dft", "energy_above_hull_meV_per_atom": 65, "magnetic_order": "none"}, "notes_on_the_results": {"notes": ["By Löwdin's projections in the DFT code, Au's d orbitals hold 9.71 electrons, and dxy + dx²−y² − (dxz + dyz)/2 − dz² is −0.02, with z along the axis of Vzz. These counts move charge from anions to cations, so they compare only between sites with like neighbours, and to about 0.03 electron. A positive imbalance makes Vzz more positive, but uneven p orbitals, which aren't counted, often outweigh it.", "The gradient at Au is less sure than the known error says. Those of linear gold(I) were 11 to 38% too small, and those of square-planar gold(III) up to 1.9 mm/s off, most of all where the measured one is near zero.", "At Cu and In, a coarser mesh of k-points may change the gradient by up to a quarter, or by 0.04 × 10²¹ V/m² where it is small."]}, "run_times": {"this_property": ["r²SCAN single point with electric field gradients (5 atoms, 5,324 k-points): 53 s on 16 vCPUs (Intel Xeon).", "r²SCAN single point with electric field gradients on a coarser k-mesh as a check (5 atoms, 2,400 k-points): 70 s on 4 vCPUs (Intel Xeon).", "r²SCAN single point (5 atoms, 1,215 k-points): 45 s on 4 vCPUs (AMD EPYC).", "Together these used 22 vCPU-minutes."]}}